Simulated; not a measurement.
{"material": "amorphous SiO₂/largely crystalline HfO₂ with an oxide layer of 75% Ce and 25% Ac", "family": "dipole layers between amorphous silica and largely crystalline hafnia", "design": {"dopant": "Ac", "codopant": "Ce", "share": 75}, "added_cations_1e14_per_cm2": {"Ac": 1.81, "Ce": 5.44}, "method": "Learned potentials made this structure. NEP89 quenched the two films, and PET-MAD relaxed them, and then, with every mass set to 25 u, melted the middle of the stack at 5000 K, held it at 3200 K for 4.5 ps, cooled it to 1400 K in 9 ps and then to 100 K, and relaxed it. r²SCAN at 500 eV (PAW, Γ point, dipole correction) then relaxed it for up to 12 steps, towards 0.12 eV/Å. Atoms tagged 0 stayed where the potentials put them, and those tagged 2 moved as one body. The undoped stacks' and crystalline oxides' values were calculated beforehand in the DFT code, with the same PAW files. A threshold shift is the vacuum step of a blank, which is the same stack with a layer of HfO₂, less this stack's.", "check_against_measurements": "This method missed its check: for six elements, differences between mean shifts were 0.32 V off, where 0.25 was allowed and predicting no change gives 0.44. That supports a large change's direction, and not its size. The other quantities are unchecked. No measured shift was compared for Ac. No measured shift was compared for Ce.", "limits": "There is no silicon channel, gate metal or fixed charge, and the layer was put at the interface by hand. The potentials have no explicit long-range electrostatics. PET-MAD's energies favour large dipoles more than r²SCAN's do, so it probably exaggerates differences between layers. The slab's free faces can set its gap. The melt's height is fixed by an assumed volume for each oxide, which the added thickness mostly repeats.", "note": "This is one small glass. Its step scatters from glass to glass by 0.6 to 1.2 V, depending on the layer, so only the mean of many is a prediction. A state's shares are as the DFT code divides it among the atoms, and another division would give other shares.", "zero_of_the_shifts": "The blank only adds HfO₂ to HfO₂, which should shift nothing, yet its vacuum step lies 0.26 ± 0.05 V from that of the stack with no layer, for an unknown cause. So the zero of these shifts is unsure by about that much, and those from the blank were mostly more negative than the measured ones.", "threshold_shift_of_all_cells_V": {"mean": -0.595, "standard_error": 0.069, "cells": 121, "mean_from_the_stack_with_no_layer": -0.328}, "r2SCAN": {"vacuum_step_hafnia_less_silica_eV": -0.449, "slab_gap_eV": 0.773, "highest_filled_state_shares": {"O": 0.95, "Si": 0.0, "Hf": 0.04, "Ce": 0.0, "Ac": 0.0}, "lowest_empty_state_shares": {"O": 0.04, "Si": 0.0, "Hf": 0.0, "Ce": 0.96, "Ac": 0.0}, "threshold_shift_V": -0.435, "largest_force_left_eV_per_angstrom": 0.322, "dopants": {"Ac": {"effective_coordination_number": 5.15, "oxygen_bond_angstrom": 2.544, "share_of_its_oxygens_on_Si": 0.0, "share_of_its_oxygens_on_Hf": 1.0}, "Ce": {"effective_coordination_number": 4.8, "oxygen_bond_angstrom": 2.223, "share_of_its_oxygens_on_Si": 0.41, "share_of_its_oxygens_on_Hf": 0.72}}, "Si_O_Si_bridges": 40, "oxygens_on_one_Si": 16, "O_O_bonds": 0}, "structure_from_the_learned_potentials": {"cell_angstrom": [10.5, 10.5, 29.0], "elements": "O Si O O O O Si O O O Si O O Si O O Si Si Si O O Si O O O Si Si O Si O O O Si O O Si Si O O Si O Si O Si O O O O Si Si O O Si O O Si O O Si O O O O O O O Si O O O Si O O O Hf O O O O O Hf O O Hf O O Hf O O O Hf O O O Hf O O O Hf O Hf O O O O O O O O O O O Hf O O Hf Hf Hf O O Hf O O Hf Hf Hf Hf Hf Hf Hf O O O Hf Hf Hf O O O O O O Hf O O O Ce O O O Ce O O O Ac O Ce O Ce O O Ce O O Ce Ac O", "tags": "01001000101100110111010010110011010010011000100000010010000101110110111111221222111211221221211221211122211212222211212222212122211111112111121211111111111111111111111", "positions_angstrom": [[7.891, 5.193, 6.141], [9.326, 2.081, 10.308], [6.822, 0.282, 7.87], [1.609, 0.13, 7.821], [1.988, 1.211, 10.03], [0.536, 1.276, 5.699], [8.693, 3.921, 6.805], [8.406, 7.182, 7.842], [4.535, 1.404, 11.733], [0.491, 7.145, 7.734], [8.947, 4.779, 9.87], [7.851, 1.899, 9.671], [2.058, 3.404, 5.191], [9.74, 7.282, 8.781], [9.915, 6.052, 9.82], [7.049, 0.875, 13.085], [4.563, 2.6, 8.079], [5.454, 8.055, 10.75], [9.635, 6.664, 13.616], [7.503, 5.034, 10.524], [5.439, 8.671, 7.574], [9.698, 8.689, 11.392], [3.94, 5.146, 5.052], [1.858, 6.798, 5.461], [5.696, 6.618, 11.557], [4.308, 0.776, 5.751], [5.917, 5.204, 10.672], [9.428, 1.467, 11.771], [6.03, 9.64, 8.724], [7.02, 7.79, 5.668], [2.639, 7.745, 12.254], [2.692, 3.244, 11.993], [7.302, 1.797, 8.137], [9.726, 8.571, 9.748], [4.41, 7.724, 5.306], [0.564, 7.515, 6.138], [8.58, 0.495, 12.763], [9.622, 7.086, 5.51], [4.414, 2.258, 5.002], [4.048, 2.846, 11.172], [9.754, 3.624, 10.644], [1.221, 1.483, 8.623], [6.127, 2.892, 8.177], [3.434, 6.524, 5.788], [9.388, 7.248, 12.077], [3.928, 3.719, 7.125], [5.436, 10.142, 5.393], [4.317, 1.161, 7.342], [8.194, 6.815, 6.261], [3.628, 3.622, 5.536], [8.135, 2.38, 6.853], [5.005, 8.992, 11.993], [0.884, 2.815, 6.12], [3.536, 6.479, 7.398], [10.176, 1.49, 9.074], [1.424, 10.497, 6.199], [8.848, 4.271, 8.365], [2.868, 0.084, 5.463], [5.616, 8.594, 5.957], [6.578, 3.74, 15.731], [0.703, 9.109, 5.88], [5.23, 5.525, 9.237], [3.019, 3.585, 15.743], [4.808, 10.291, 9.57], [10.112, 3.799, 6.031], [3.935, 2.777, 9.547], [3.802, 6.32, 8.989], [1.507, 2.741, 7.636], [2.624, 5.665, 9.851], [8.477, 9.609, 11.917], [5.8, 9.112, 16.105], [4.134, 7.771, 9.78], [3.172, 5.867, 20.377], [6.223, 3.411, 19.873], [10.211, 0.605, 22.469], [8.464, 9.989, 22.182], [2.89, 10.452, 13.041], [6.712, 9.667, 23.993], [8.462, 7.265, 21.99], [8.459, 2.015, 21.982], [2.174, 7.479, 19.388], [2.305, 1.056, 17.589], [3.114, 5.579, 13.49], [4.96, 8.519, 23.571], [8.641, 5.022, 17.798], [10.38, 7.984, 14.305], [1.46, 8.521, 23.574], [1.46, 4.742, 22.184], [5.099, 6.15, 14.942], [4.96, 9.99, 22.179], [8.46, 3.266, 23.568], [4.814, 4.864, 17.54], [8.461, 4.74, 22.182], [3.488, 3.354, 19.817], [4.994, 1.742, 19.791], [3.212, 1.974, 23.938], [3.215, 7.225, 23.947], [6.22, 7.736, 16.858], [6.711, 5.854, 22.473], [1.633, 5.496, 18.454], [1.608, 4.258, 20.012], [2.911, 7.926, 14.857], [4.958, 4.742, 22.183], [6.707, 7.226, 23.941], [6.71, 1.974, 23.936], [4.02, 8.337, 19.492], [5.21, 1.842, 17.836], [4.957, 7.266, 21.987], [4.49, 9.743, 16.808], [4.958, 2.015, 21.982], [10.207, 1.973, 23.941], [1.46, 9.991, 22.181], [3.21, 0.605, 22.467], [1.457, 7.268, 21.992], [3.287, 0.695, 20.35], [10.232, 6.173, 17.721], [8.462, 8.518, 23.573], [2.542, 9.679, 16.958], [3.209, 9.667, 23.994], [1.457, 2.018, 21.984], [4.959, 3.266, 23.568], [10.212, 9.665, 23.997], [10.208, 7.223, 23.95], [1.545, 0.971, 19.41], [10.21, 5.856, 22.476], [4.892, 2.946, 16.311], [1.459, 3.268, 23.57], [6.712, 0.603, 22.466], [3.209, 5.856, 22.475], [5.193, 0.32, 13.355], [10.23, 0.329, 20.296], [0.172, 5.444, 13.28], [1.529, 9.475, 18.868], [9.713, 9.241, 19.079], [1.582, 8.917, 13.661], [4.316, 7.318, 13.55], [6.71, 4.414, 23.996], [4.476, 1.575, 14.723], [6.408, 0.452, 20.342], [0.112, 7.445, 19.377], [5.358, 8.995, 14.476], [10.21, 4.414, 23.998], [4.928, 4.888, 19.548], [3.208, 4.414, 23.998], [1.431, 10.169, 15.322], [9.77, 0.063, 17.568], [3.017, 10.015, 10.775], [0.619, 9.35, 11.823], [7.106, 10.06, 15.994], [10.255, 5.029, 20.401], [6.908, 5.752, 16.141], [6.686, 8.604, 9.84], [5.202, 4.001, 11.447], [8.33, 6.333, 14.491], [2.08, 2.017, 14.232], [9.43, 7.933, 17.166], [5.961, 8.477, 20.03], [0.591, 2.762, 19.221], [9.213, 9.626, 15.814], [2.369, 7.637, 17.403], [0.724, 5.694, 16.033], [1.83, 5.47, 11.902], [7.833, 8.768, 19.366], [9.519, 0.453, 14.068], [2.766, 5.788, 16.08], [8.663, 3.388, 19.7], [6.351, 6.136, 20.227]]}, "structure_after_r2SCAN": {"cell_angstrom": [10.5, 10.5, 29.0], "elements": "O Si O O O O Si O O O Si O O Si O O Si Si Si O O Si O O O Si Si O Si O O O Si O O Si Si O O Si O Si O Si O O O O Si Si O O Si O O Si O O Si O O O O O O O Si O O O Si O O O Hf O O O O O Hf O O Hf O O Hf O O O Hf O O O Hf O O O Hf O Hf O O O O O O O O O O O Hf O O Hf Hf Hf O O Hf O O Hf Hf Hf Hf Hf Hf Hf O O O Hf Hf Hf O O O O O O Hf O O O Ce O O O Ce O O O Ac O Ce O Ce O O Ce O O Ce Ac O", "tags": "01001000101100110111010010110011010010011000100000010010000101110110111111221222111211221221211221211122211212222211212222212122211111112111121211111111111111111111111", "positions_angstrom": [[7.891, 5.193, 6.141], [9.344, 2.047, 10.294], [6.822, 0.282, 7.87], [1.609, 0.13, 7.821], [1.976, 1.23, 10.037], [0.536, 1.276, 5.699], [8.693, 3.921, 6.805], [8.406, 7.182, 7.842], [4.645, 1.382, 11.73], [0.491, 7.145, 7.734], [8.997, 4.77, 9.867], [7.855, 1.872, 9.675], [2.058, 3.404, 5.191], [9.74, 7.282, 8.781], [9.965, 6.033, 9.776], [7.313, 0.968, 13.052], [4.563, 2.6, 8.079], [5.452, 8.067, 10.729], [9.785, 6.525, 13.491], [7.567, 5.094, 10.51], [5.439, 8.671, 7.574], [9.77, 8.595, 11.392], [3.94, 5.146, 5.052], [1.858, 6.798, 5.461], [5.73, 6.634, 11.544], [4.308, 0.776, 5.751], [5.987, 5.226, 10.641], [9.604, 1.343, 11.689], [6.03, 9.64, 8.724], [7.02, 7.79, 5.668], [2.83, 7.621, 12.354], [2.836, 3.283, 11.947], [7.302, 1.797, 8.137], [9.686, 8.567, 9.748], [4.41, 7.724, 5.306], [0.564, 7.515, 6.138], [8.834, 0.458, 12.81], [9.622, 7.086, 5.51], [4.414, 2.258, 5.002], [4.168, 2.83, 11.169], [9.736, 3.588, 10.653], [1.221, 1.483, 8.623], [6.127, 2.892, 8.177], [3.434, 6.524, 5.788], [9.422, 7.136, 12.006], [3.928, 3.719, 7.125], [5.436, 10.142, 5.393], [4.317, 1.161, 7.342], [8.194, 6.815, 6.261], [3.628, 3.622, 5.536], [8.135, 2.38, 6.853], [5.042, 9.035, 11.956], [0.884, 2.815, 6.12], [3.536, 6.479, 7.398], [10.168, 1.499, 9.017], [1.424, 10.497, 6.199], [8.848, 4.271, 8.365], [2.868, 0.084, 5.463], [5.616, 8.594, 5.957], [6.902, 3.612, 15.42], [0.703, 9.109, 5.88], [5.285, 5.554, 9.214], [3.417, 3.409, 15.904], [4.796, 10.278, 9.564], [10.112, 3.799, 6.031], [3.973, 2.738, 9.556], [3.833, 6.313, 8.981], [1.507, 2.741, 7.636], [2.686, 5.617, 9.838], [8.621, 9.527, 12.045], [6.345, 9.119, 15.886], [4.134, 7.763, 9.782], [3.814, 5.656, 20.182], [6.877, 3.195, 19.677], [10.86, 0.406, 22.253], [9.113, 9.79, 21.966], [2.82, 10.426, 13.015], [7.361, 9.468, 23.777], [9.111, 7.066, 21.774], [9.108, 1.816, 21.766], [2.736, 7.286, 19.38], [2.841, 0.757, 17.169], [3.434, 5.532, 13.638], [5.61, 8.32, 23.355], [9.067, 4.826, 17.652], [10.488, 7.833, 14.219], [2.109, 8.322, 23.358], [2.109, 4.543, 21.968], [5.383, 6.257, 15.082], [5.609, 9.791, 21.963], [9.109, 3.067, 23.352], [5.432, 4.667, 17.419], [9.11, 4.541, 21.966], [4.135, 3.158, 19.641], [5.624, 1.552, 19.595], [3.861, 1.775, 23.722], [3.864, 7.026, 23.731], [7.271, 7.865, 16.389], [7.36, 5.655, 22.257], [2.175, 5.33, 18.358], [2.242, 3.997, 19.812], [3.204, 8.019, 14.892], [5.608, 4.542, 21.967], [7.356, 7.027, 23.725], [7.359, 1.775, 23.72], [4.441, 8.319, 19.618], [5.783, 1.61, 17.644], [5.606, 7.067, 21.771], [5.046, 9.396, 16.798], [5.608, 1.816, 21.766], [10.856, 1.774, 23.725], [2.109, 9.792, 21.965], [3.859, 0.406, 22.251], [2.106, 7.069, 21.776], [3.886, 0.52, 20.094], [10.688, 5.935, 17.855], [9.111, 8.319, 23.357], [3.067, 9.232, 16.715], [3.858, 9.468, 23.778], [2.106, 1.819, 21.768], [5.608, 3.067, 23.352], [10.861, 9.466, 23.781], [10.857, 7.024, 23.734], [2.184, 0.714, 19.093], [10.859, 5.657, 22.26], [5.336, 2.741, 16.177], [2.108, 3.069, 23.354], [7.362, 0.404, 22.25], [3.858, 5.657, 22.259], [5.508, 0.31, 13.266], [10.896, 0.205, 20.084], [0.379, 5.369, 13.17], [2.013, 9.234, 18.547], [10.248, 9.039, 18.99], [1.699, 8.789, 13.638], [4.577, 7.285, 13.602], [7.359, 4.215, 23.78], [4.725, 1.363, 14.713], [7.059, 0.282, 20.126], [0.679, 7.272, 19.476], [5.748, 8.974, 14.321], [10.859, 4.214, 23.782], [5.584, 4.676, 19.412], [3.858, 4.215, 23.782], [1.52, 9.823, 15.405], [9.986, -0.04, 17.521], [3.028, 10.094, 10.852], [0.76, 9.136, 11.75], [7.422, 10.319, 15.74], [10.828, 4.696, 20.079], [7.302, 5.561, 16.07], [6.696, 8.614, 9.834], [5.316, 3.993, 11.407], [8.518, 6.045, 14.325], [2.139, 1.662, 14.863], [10.155, 7.79, 17.221], [6.466, 8.328, 19.872], [1.33, 2.522, 18.852], [9.409, 9.389, 15.856], [3.254, 7.336, 17.432], [1.113, 5.594, 16.085], [2.125, 5.377, 11.967], [8.383, 8.538, 19.231], [9.824, 0.349, 14.074], [3.19, 5.575, 16.056], [9.297, 2.888, 19.422], [6.923, 6.028, 19.965]]}, "run_times": ["melt and quench of 2 cells with the learned potential PET-MAD, 64 runs (167 atoms): 2,176 to 5,663 s each on 4 vCPUs (AMD EPYC, Intel Xeon).", "r²SCAN relaxation, 126 runs (167 atoms): 623 to 8,731 s each on 16 vCPUs (AMD EPYC, Intel Xeon).", "HSE06 single point, 4 runs (167 atoms): 1,169 to 1,828 s each on 16 vCPUs (AMD EPYC, Intel Xeon).", "r²SCAN relaxation, with no result as it passed its time limit: 21,604 s on 16 vCPUs (Intel Xeon)."]}